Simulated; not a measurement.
{"formula": "TaHSeS", "space_group": "R3m", "property": "refractive index and optical absorption", "method": {"name": "r²SCAN+rVV10 by independent particles, moved to HSE06's gap, without excitons, local fields, phonons or spin–orbit coupling", "program": "dft", "known_error": "In our tests on 54 crystals with direct gaps over 1.2 eV, it missed the refractive index measured below the gap by 3% on average, while Abbe numbers were about a quarter too high, and absorption near the edge was often only half the measured."}, "notes": ["Local fields would lower the index and the absorption most for light polarised perpendicular to its layers. In our tests on four layered semiconductors, that index less the one within the layers was 0.2 to 0.6 too high, so a large birefringence may be half the real one, and a small one many times too small or of the wrong sign.", "The onsets share the error of HSE06's gap. In our tests on 150 semiconductors to which it gave 1 to 4 eV, HSE06 missed the measured gap by 0.3 eV on average, and was up to about 1 eV too narrow in ionic ones.", "Coordinates of k are in the reciprocal axes of the conventional cell.", "The remaining notes are on the crystal's structure and ground state.", "The gap in r²SCAN+rVV10 is typically 20 to 30% too narrow, by our tests.", "With spin–orbit coupling a gap in r²SCAN+rVV10 is usually too narrow, so it needn't be nearer the real one than the gap without."], "caution": "Some of these results are doubtful; see the notes after them.", "structure": {"cell": {"a": 3.373, "c": 19.578}, "sites": [["Ta", "3a", 0, 0, 0], ["H", "3a", 0, 0, 0.3365], ["Se", "3a", 0, 0, 0.7574], ["S", "3a", 0, 0, 0.5852]], "relaxed_in": "r²SCAN+rVV10", "starting_structure": "a calculated one from the Alexandria database"}, "values": {"refractive_index_at_long_wavelengths": 3.07, "electronic_permittivity": 9.43, "refractive_index_at_589_nm": 3.36, "refractive_index_at_589_nm_by_polarisation": {"across c": 3.49, "along c": 3.07}, "birefringence_at_long_wavelengths": 0.31, "birefringence_at_589_nm": 0.421, "abbe_number": null, "onset_of_direct_absorption_at_1_per_μm_eV": 2.78, "onset_above_band_gap_eV": 0.31, "onset_of_direct_absorption_at_10_per_μm_eV": 3.23, "direct_absorption_at_589_nm_per_μm": 0, "efficiency_of_an_ideal_solar_cell_0.5_μm_thick_by_direct_absorption_percent": 6.1}, "ground_state": {"method": "r²SCAN+rVV10", "program": "dft", "energy_above_hull_meV_per_atom": 1, "magnetic_order": "none"}, "notes_on_the_results": {"notes": ["Every transition is moved up by 0.39 eV, which makes the least direct gap 2.78 eV, as in HSE06. The band gap in HSE06 is 2.47 eV, and without phonons nothing is absorbed between the two.", "The transition across r²SCAN+rVV10's least direct gap, at a point near k = (0.01, 0.03, 1.5), is weak: its Kane energy 2|p|²/m is 0.91 eV, as a mean over polarisations (1.3 across c and 0.17 along c). The first transition at that point whose mean Kane energy is 1 eV or more lies 0.76 eV higher.", "Some polarisation reaches 1 per μm at 2.78 eV, and at 3.10 eV all of them do, a spread of 0.32 eV. By axis, it is first reached at 2.78 eV across c and 3.10 eV along c.", "Up to 10 eV, the mean ε₂, smoothed by 0.1 eV, has peaks of 17 at 4.5 eV, 14 at 6.3 eV and 4.5 at 9.3 eV.", "The mean index rises by 0.2785 from 656 to 486 nm, for an Abbe number of 8.5, which doesn't count, since with phonons the crystal would absorb some of that light across its indirect gap.", "Sunlight (AM1.5G) offers 6.6 mA/cm² above the band gap of 2.47 eV, of which a film 500 nm thick on a mirror, with no reflection at its front, absorbs 3.1 by direct transitions. With only the radiative loss of a perfect absorber with that gap, a film's efficiency would be 6.1%. With so indirect a gap a real film also absorbs with a phonon's help, as silicon does, and could be far more efficient.", "Spin–orbit coupling, which is left out, narrows the least direct gap by 0.11 eV, and may move the onsets by as much."]}, "run_times": {"this_property": ["HSE06 single point with band energies (4 atoms, 196 k-points, bands at 5 k-points): 20 s on 16 vCPUs (Intel Xeon).", "r²SCAN+rVV10 single point with independent-particle optics (4 atoms, 338 k-points, 169-point k-mesh for the optics, 37 bands, k·p interpolation between the k-points): 12 s on 4 vCPUs (AMD EPYC).", "r²SCAN+rVV10 single point with independent-particle optics (4 atoms, 338 k-points, 1 k-point for the optics, 12 empty bands): 11 s on 4 vCPUs (Intel Xeon).", "Together these used 6.9 vCPU-minutes."]}}